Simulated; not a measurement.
{"formula": "Pr4B4O11F2", "space_group": "C2/c", "property": "refractive index and optical absorption", "method": {"name": "r²SCAN by independent particles, moved to HSE06's gap, without excitons, local fields, phonons or spin–orbit coupling", "program": "our DFT code"}, "notes": ["The 4f electrons of Pr are held in the core, so every transition from or to them is missing, and the real crystal can absorb light below these onsets.", "The onsets share the error of HSE06's gap. In our tests on 19 crystals other than halides to which it gave over 6 eV, HSE06 missed the measured gap, mostly an edge of absorption, by 0.65 eV on average, and was usually too narrow.", "Coordinates of k are in the reciprocal axes of the conventional cell.", "The remaining notes are on the crystal's structure and ground state.", "Pr is calculated as trivalent, with its 4f electrons held in the core, so their moment and levels are left out. Its PAW file is pslibrary's, regenerated with an added f projector that was set by agreement with VASP.", "Pr's filled 4f level can really lie above the anions' bands, and narrow the gap greatly.", "The gap in r²SCAN is usually too narrow, unless a real 4f level lies inside it."], "values": {"refractive_index_at_long_wavelengths": 1.84, "electronic_permittivity": 3.39, "refractive_index_at_589_nm": 1.86, "refractive_index_at_589_nm_by_polarisation": {"nearly perpendicular to the bc plane": 1.85, "along b": 1.85, "at 7° from c": 1.88}, "birefringence_at_long_wavelengths": 0.035, "birefringence_at_589_nm": 0.036, "abbe_number": 60, "onset_of_direct_absorption_at_1_per_μm_eV": 6.88, "onset_above_band_gap_eV": 0.11, "onset_of_direct_absorption_at_10_per_μm_eV": 7.41, "direct_absorption_at_589_nm_per_μm": 0, "efficiency_of_an_ideal_solar_cell_0.5_μm_thick_by_direct_absorption_percent": 0.0}, "structure": {"cell": {"a": 14.004, "b": 4.737, "c": 14.065, "beta": 91.03}, "sites": [["Pr", "8f", 0.058, 0.0269, 0.3708], ["Pr", "8f", 0.2214, 0.0237, 0.128], ["B", "8f", 0.0922, 0.4831, 0.2153], ["B", "8f", 0.0942, 0.4496, 0.528], ["O", "4e", 0, 0.3618, 0.25], ["O", "8f", 0.0806, 0.1648, 0.5376], ["O", "8f", 0.0875, 0.3786, 0.1079], ["O", "8f", 0.0999, 0.2213, 0.7255], ["O", "8f", 0.1121, 0.444, 0.9399], ["O", "8f", 0.1698, 0.3206, 0.2575], ["F", "8f", 0.23, 0.0217, 0.4246]], "relaxed_in": "r²SCAN", "starting_structure": "a calculated one from the Materials Project"}, "ground_state": {"method": "r²SCAN", "program": "our DFT code", "energy_above_hull_meV_per_atom": 1, "magnetic_order_without_4f_moments": "none"}, "notes_on_the_results": {"notes": ["Every transition is moved up by 1.12 eV, which makes the least direct gap 6.86 eV, as in HSE06. The band gap in HSE06 is 6.77 eV, and without phonons nothing is absorbed between the two.", "The transition across r²SCAN's least direct gap, at a point near k = (0.55, 0, −0.44), is weak: its Kane energy 2|p|²/m is 0.25 eV, as a mean over polarisations. That is summed over the 2 transitions within about 0.03 eV of the lowest. The first transition at that point whose mean Kane energy is 1 eV or more lies 1.56 eV higher.", "Some polarisation reaches 1 per μm at 6.86 eV, and at 7.07 eV all of them do, a spread of 0.21 eV. The first polarisation lies nearly perpendicular to the bc plane and the last at 14° from c, 79° apart.", "Up to 14 eV, the mean ε₂, smoothed by 0.1 eV, has a peak of 5.3 at 10.5 eV."], "on_the_method": {"known_error": "We have no test with 4f electrons held in the core, and in our tests on 54 other crystals with direct gaps over 1.2 eV, it missed the refractive index measured below the gap by 3% on average."}}, "run_times": {"this_property": ["Our DFT code, HSE06 single point with band energies (42 atoms, 15 k-points, bands at 9 k-points): 9.0 min on 16 vCPUs (AMD EPYC).", "Our DFT code, r²SCAN single point with independent-particle optics, 2 runs (42 atoms, 40 k-points): 24 s (1 k-point for the optics, 117 empty bands) and 7.3 min (155 empty bands, k·p interpolation between the k-points) on 16 vCPUs (AMD EPYC).", "Together these used 4.5 vCPU-hours."]}}